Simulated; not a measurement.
{"formula": "ZrOTe", "space_group": "P4/nmm", "property": "point defect", "of": {"defect": "N on Te's site"}, "method": {"name": "HSE06 supercell at one k-point, with the atoms held where r²SCAN+rVV10 left them after a search in PBEsol, and corrected for its size", "program": "VASP 6.6.1, with our DFT code for the band gap and the permittivities, and pydefect 0.10.1 for the correction"}, "notes": ["Charges from +1 to −1 were calculated, in a supercell of 48 atoms whose images lie 10.3 Å apart. There, at one mean-value k-point, away from Γ, VASP relaxed ten defect structures with PBEsol, and then, with r²SCAN+rVV10, the best at each charge that the defect held. A relaxation stops, often at its first step in the second functional, once it is predicted to gain under 4 meV more in the first or 8 meV in the second, and that gain is counted. One that runs out of steps may have up to 50 meV left. The size correction (after Kumagai and Oba) uses a static permittivity of 11 to 24 by axis.", "The remaining notes are on the crystal's structure and ground state.", "With spin–orbit coupling a gap in r²SCAN+rVV10 is usually too narrow, so it needn't be nearer the real one than the gap without."], "caution": "Some of these results are doubtful; see the notes after them.", "values": {"host_band_gap_eV": 1.29, "stable_charges": [1, -1], "transition_levels": [{"charges": "+1/-1", "above_valence_band_eV": 0.63, "below_conduction_band_eV": 0.66}]}, "structure": {"origin_choice": 2, "cell": {"a": 3.646, "c": 8.987}, "sites": [["Zr", "2c", 0.25, 0.25, 0.1334], ["O", "2a", 0.75, 0.25, 0], ["Te", "2c", 0.25, 0.25, 0.6818]], "relaxed_in": "r²SCAN+rVV10", "starting_structure": "a calculated one from the Alexandria database"}, "ground_state": {"method": "r²SCAN+rVV10", "program": "our DFT code", "energy_above_hull_meV_per_atom": 21, "magnetic_order": "none"}, "notes_on_the_results": {"notes": ["VASP then ran HSE06 on two of the defect's structures and on the perfect cell, with the atoms held. Those are the states that were stable in r²SCAN or might become so, and the hybrid hasn't tested any other charge. The valence-band top is the perfect cell's highest level, moved by r²SCAN's step from its k-point to the true top, and the gap of 1.3 eV is HSE06's by our DFT code. These values leave out spin–orbit coupling, which narrows the ground state's gap by 0.23 eV.", "As the Fermi level rises through the gap, the defect's charge goes from +1 to −1. (+1/−1) lies 0.63 eV above the valence-band top and 0.66 eV below the conduction-band bottom. It takes more than one electron at once (negative U), and there the charge 0 lies 0.61 eV higher by a hydrogen-like estimate.", "Counting from the valence-band top, the study from r²SCAN+rVV10's energies, in the same gap, has (+1/−1) at 0.49 eV.", "At a charge of −1, it has 4 Zr at 2.02 to 3.12 Å, 4 O at 2.56 to 3.13 Å and 3 Te at 3.37 to 3.69 Å, where Te had 4 Zr at 3.07 Å, 4 O at 3.39 Å and 4 Te at 3.65 Å (of which 1 Te is now 3.97 Å away), and lies 1.0 Å off the site. At a charge of +1, it has 2 Zr at 2.07 Å, 1 Te at 2.14 Å and 3 O at 2.61 to 3.58 Å, where Te had 4 Zr at 3.07 Å, 4 O at 3.39 Å and 4 Te at 3.65 Å (of which 2 Zr are now 4.61 Å away, 1 O is now 4.58 Å away and 3 Te are now 4.06 to 5.53 Å away), and lies 2.1 Å off the site.", "At a charge of +1 it has moved so far that it is really an interstitial beside a vacancy. Only the nearest neighbours are listed, so longer bonds may be left out.", "The remaining notes are on the crystal's structure and ground state.", "At its size, the gap in r²SCAN+rVV10 is typically 20 to 40% too narrow, by our tests, and can be under half the real one."], "on_the_method": {"known_error": "Only two deep acceptors' levels were checked, which were 0.06 and 0.13 eV deeper than measured."}}, "run_times": {"this_property": ["Our DFT code, r²SCAN single point, 2 runs (6 atoms): 6 s (100 k-points) and 6 s (294 k-points) on 4 vCPUs (AMD EPYC).", "Our DFT code, r²SCAN single point with band energies, 2 runs (6 atoms, 196 k-points): 7 s (bands at 17 k-points) and 11 s (bands at 123 k-points) on 4 vCPUs (AMD EPYC).", "Our DFT code, HSE06 single point with band energies (6 atoms, 128 k-points, bands at 2 k-points): 37 s on 16 vCPUs (Intel Xeon).", "Our DFT code, r²SCAN single point with band energies (6 atoms, 144 k-points, bands at 4 k-points): 7 s on 4 vCPUs (Intel Xeon).", "Our DFT code, r²SCAN DFPT Γ-point phonons, permittivity and Born charges with their ground state (6 atoms, 196 k-points, 1,176-point k-mesh for the density and further k-points of its own for the field's response): 56 s on 16 vCPUs (Intel Xeon).", "pydefect, finite-size charge corrections, 10 runs: 2 to 3 s each on 4 vCPUs, summing to 21 s.", "Its runs, timed or not, include those on the perfect crystal, and the semilocal search for the defect's structures."]}}